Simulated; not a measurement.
{"formula": "PtGa", "space_group": "P2_13", "property": "Bader charges", "method": {"name": "r²SCAN, with Bader's analysis of the density", "program": "our DFT code", "known_error": "In our tests on over 100 crystals, our DFT code's and VASP's mean charges of an element differed by 0.01 e in the median, and by about 0.3 e at most, in perchlorates, where our DFT code's match a calculation with all the electrons."}, "notes": ["A Bader charge is not an oxidation state: in a salt it's usually smaller, and in an alloy it also counts how the atoms share the space.", "Our own script averages the atoms' charges, and gives any maximum of the density on a bond between two like atoms of a non-metal or metalloid to those atoms.", "Electrons between the atoms, as in an electride, count as an atom's unless the density has a maximum there.", "The values leave out spin–orbit coupling.", "The remaining notes are on the crystal's structure and ground state.", "A real form can lie above another if it is made at high pressure or temperature. DFT can also misrank two forms, as r²SCAN puts rutile above anatase, and hcp Co above bcc."], "values": {"mean_charges_e": {"Pt": -0.82, "Ga": 0.82}, "mean_basin_volumes_Å3": {"Pt": 18.8, "Ga": 11.0}}, "structure": {"cell": {"a": 4.919}, "sites": [["Pt", "4a", 0.3511, 0.3511, 0.3511], ["Ga", "4a", 0.657, 0.657, 0.657]], "relaxed_in": "r²SCAN", "starting_structure": "a calculated one from the Materials Project"}, "ground_state": {"method": "r²SCAN", "program": "our DFT code", "energy_above_hull_meV_per_atom": 32, "magnetic_order": "none"}, "notes_on_the_results": {"notes": ["The remaining notes are on the crystal's structure and ground state.", "The crystal lies 32 meV per atom above another structure of this formula, one from Alexandria in space group P6_3/mmc."]}, "run_times": {"this_property": ["Our DFT code, r²SCAN single point with Bader charges (8 atoms, 686 k-points): 24 s on 4 vCPUs (AMD EPYC)."]}}